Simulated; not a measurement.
{"formula": "BaCoNiP2", "space_group": "I-4m2", "property": "orbital make-up of the electronic states", "method": {"name": "r²SCAN, with Löwdin's projections of the states", "program": "our DFT code", "known_error": "In our tests on 61 crystals, our DFT code and VASP agreed within 0.05 eV on a centre and 1 point on a share nine times in ten, but another choice of orbitals often changes a share by 10 to 60% of itself, and typically moves a centre by 0.1 eV, or by 0.3 for an early metal's d and 0.7 for a metal's p."}, "notes": ["Our DFT code projects the states on free atoms' orbitals, made orthogonal by Löwdin's method, and our own script averages over energy, so counts and shares are approximate.", "A shell's centre is the mean energy of the middle 80% of its filled states, over all its element's atoms, and its marks are the means around their 10% and 90% points. Its count includes its share of the bonds, so a formally empty shell has one too.", "Energies are from the Fermi level, and states are counted down to −12 eV, or −17 for Ba 5p and P 3p. A shell may have gaps between its marks, so its centre is a mean and needn't be a level. Weight in a distant band can pull a mark far out, and the centre too.", "Densities of states are of both spins, and are converged to about 5%, except beside narrow peaks and in dips. Those at the Fermi level are averaged over about 0.1 eV, so beside a steep edge they take in its tail.", "The rest of the states lies in shells that aren't named, such as most elements' outer s, or in no orbital, as between the atoms. Most metals' empty p shells aren't projected on, so their neighbours' counts and shares take in part of that weight.", "The empty d shell of Ba is projected on for the shares, and not for the counts.", "The d shell of Ba is wide enough to take in part of the neighbours' states, so its weight at the Fermi level can be too high.", "These states are calculated without spin–orbit coupling, which would split Ba 5p.", "The remaining notes are on the crystal's structure and ground state.", "r²SCAN puts the magnetic metals Cr, Fe and Co too low in energy beside many of their compounds, so one that has been made can seem unstable, most of all where that element is among its competing phases.", "r²SCAN can give a metal moments that are too large, or that the real one lacks, and can choose the wrong order."], "caution": "The crystal's structure or ground state is in some doubt; see the notes after the results.", "values": {"filled_shells": {"Ba 5p": {"electrons_per_atom": 6.0, "centre_eV": -13.87, "lower_mark_eV": -14.5, "upper_mark_eV": -12.6}, "Co 3d": {"electrons_per_atom": 7.9, "centre_eV": -2.69, "lower_mark_eV": -4.8, "upper_mark_eV": -1.0}, "Ni 3d": {"electrons_per_atom": 8.9, "centre_eV": -2.68, "lower_mark_eV": -4.6, "upper_mark_eV": -1.2}, "P 3p": {"electrons_per_atom": 4.1, "centre_eV": -4.08, "lower_mark_eV": -6.0, "upper_mark_eV": -1.1}}, "states_at_the_fermi_level_per_eV_per_atom": 0.63, "mean_states_per_eV_per_atom_in_ranges_from_the_fermi_level": {"−1.5 to 0 eV": 0.57, "−0.3 to 0 eV": 0.56, "0 to 0.3 eV": 0.66, "0 to 1.5 eV": 0.6}, "shares_at_the_fermi_level_percent": {"Co 3d": 29, "P 3p": 28, "Ni 3d": 20, "Ba 5d": 14, "the rest": 10}, "states_at_the_fermi_level_per_eV_per_atom_of_its_element": {"Ba 5d": 0.45, "Co 3d": 0.91, "Ni 3d": 0.63, "P 3p": 0.43}}, "structure": {"cell": {"a": 3.83, "c": 12.362}, "sites": [["Ba", "2a", 0, 0, 0], ["Co", "2c", 0, 0.5, 0.25], ["Ni", "2d", 0, 0.5, 0.75], ["P", "4e", 0, 0, 0.3426]], "relaxed_in": "r²SCAN", "starting_structure": "a calculated one from the Alexandria database"}, "ground_state": {"method": "r²SCAN", "program": "our DFT code", "energy_above_hull_meV_per_atom": 8, "magnetic_order": "antiferromagnetic", "kind_of_order_is_decided_in_this_method": false}, "notes_on_the_results": {"notes": ["Within 1.5 eV of the Fermi level the density of states, per eV and atom and averaged over about 0.1 eV, is highest (1.24) at the lower end of that range. Within 1.5 eV of the Fermi level it is lowest (0.33) at the upper end of that range.", "The remaining notes are on the crystal's structure and ground state.", "The magnetic order is undecided, since the lowest states are too close to rank with confidence."]}, "run_times": {"this_property": ["Our DFT code, r²SCAN single point with density of states, 2 runs (10 atoms, 7×7×7 k-mesh, 2,028-point k-mesh for the density of states, spin-polarised): 65 to 75 s each on 16 vCPUs (AMD EPYC).", "Of these, the runs added for the analysis of the shells (methods run: r²SCAN) used 20 vCPU-minutes.", "Of these, the runs added for the analysis of the Fermi level (methods run: r²SCAN) used 17 vCPU-minutes.", "A calculation may also rest on runs that weren't added for it."]}}